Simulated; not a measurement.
{"formula": "CaTi4O8", "space_group": "P-1", "property": "infrared spectrum", "method": {"name": "r²SCAN+U (U = 1.4 eV on Ti), from the harmonic vibrations at Γ and the Born charges, with those charges from Berry phases, and with the electronic permittivity in HSE06", "program": "dft", "known_error": "In our tests of r²SCAN on 200 measured infrared and Raman lines of 41 crystals, half of the frequencies were within 1.6% and nine in ten within 7%, soft ones worst, but no intensity was compared with a measurement; none of those tests was on a magnet."}, "notes": ["In our tests HSE06's electronic permittivity was 5% below the measured one in MnO, and 7 to 25% below PBEsol+U's in four oxides.", "By symmetry, the optical modes are 18Ag, seen in Raman spectra alone; and 18Au, seen in infrared spectra alone.", "Only a few kinds of bond are examined in naming a mode's motion, so it may also stretch others.", "The magnetic order has less symmetry than the atoms, and the modes are averaged over its domains, so any splitting that it causes is left out.", "The lines are at their harmonic, transverse frequencies. Stability away from Γ wasn't calculated. Intensities are areas, averaged over directions and for a mole of the formula as it's written. A relative one has the largest as 100, and is null where symmetry forbids the line. Only the main shares of the kinetic energy are given.", "The remaining notes are on the crystal's structure and ground state.", "r²SCAN+U can choose the wrong magnetic order, or give one to a crystal that really has none.", "A U can give moments to a compound with one d electron that really has none, as it does the metal SrVO₃, and VO₂, whose ions really pair.", "With a U, an order of the d orbitals can distort a crystal far more than it really does."], "structure": {"cell": {"a": 5.997, "b": 6.018, "c": 6.263, "alpha": 61.53, "beta": 77.96, "gamma": 60.61}, "sites": [["Ca", "1a", 0, 0, 0], ["Ti", "2i", 0.0105, 0.7138, 0.5636], ["Ti", "2i", 0.4983, 0.2478, 0.5059], ["O", "2i", 0.1543, 0.3153, 0.695], ["O", "2i", 0.1563, 0.8399, 0.6918], ["O", "2i", 0.303, 0.6902, 0.3324], ["O", "2i", 0.32, 0.1929, 0.3149]], "relaxed_in": "r²SCAN+U (U = 1.4 eV on Ti)", "starting_structure": "a calculated one from the Alexandria database"}, "values": {"infrared_active_lines": 18, "strongest_line_cm-1": 321, "its_intensity_km_per_mol": 2261, "total_intensity_km_per_mol": 14315, "highest_polar_longitudinal_frequency_cm-1": 779, "lines": [{"frequency_cm-1": 120, "symmetry": "Au", "relative_intensity": 52, "raman_active": false, "kinetic_energy": "Ti 51%, O 33%, Ca 16%"}, {"frequency_cm-1": 140, "symmetry": "Au", "relative_intensity": 14, "raman_active": false, "kinetic_energy": "Ca 65%, Ti 22%"}, {"frequency_cm-1": 161, "symmetry": "Ag", "relative_intensity": null, "raman_active": true, "kinetic_energy": "Ti 92%"}, {"frequency_cm-1": 169, "symmetry": "Au", "relative_intensity": 3, "raman_active": false, "kinetic_energy": "Ca 63%, Ti 28%"}, {"frequency_cm-1": 179, "symmetry": "Au", "relative_intensity": 3, "raman_active": false, "kinetic_energy": "Ti 70%, Ca 23%"}, {"frequency_cm-1": 182, "symmetry": "Ag", "relative_intensity": null, "raman_active": true, "kinetic_energy": "Ti 86%"}, {"frequency_cm-1": 218, "symmetry": "Ag", "relative_intensity": null, "raman_active": true, "kinetic_energy": "Ti 86%"}, {"frequency_cm-1": 224, "symmetry": "Ag", "relative_intensity": null, "raman_active": true, "kinetic_energy": "Ti 81%, O 19%"}, {"frequency_cm-1": 244, "symmetry": "Au", "relative_intensity": 68, "raman_active": false, "kinetic_energy": "O 56%, Ti 31%"}, {"frequency_cm-1": 299, "symmetry": "Au", "relative_intensity": 36, "raman_active": false, "kinetic_energy": "Ca 63%, O 25%"}, {"frequency_cm-1": 303, "symmetry": "Ag", "relative_intensity": null, "raman_active": true, "kinetic_energy": "O 70%, Ti 30%"}, {"frequency_cm-1": 312, "symmetry": "Ag", "relative_intensity": null, "raman_active": true, "kinetic_energy": "O 79%, Ti 21%"}, {"frequency_cm-1": 321, "symmetry": "Au", "relative_intensity": 100, "raman_active": false, "kinetic_energy": "O 62%, Ti 22%, Ca 16%"}, {"frequency_cm-1": 333, "symmetry": "Au", "relative_intensity": 50, "raman_active": false, "kinetic_energy": "O 52%, Ti 46%"}, {"frequency_cm-1": 351, "symmetry": "Ag", "relative_intensity": null, "raman_active": true, "kinetic_energy": "O 72%, Ti 28%"}, {"frequency_cm-1": 378, "symmetry": "Au", "relative_intensity": 38, "raman_active": false, "kinetic_energy": "O 86%", "motion": "stretches Ti–O"}, {"frequency_cm-1": 388, "symmetry": "Au", "relative_intensity": 33, "raman_active": false, "kinetic_energy": "O 81%, Ti 18%", "motion": "stretches Ti–O"}, {"frequency_cm-1": 388, "symmetry": "Ag", "relative_intensity": null, "raman_active": true, "kinetic_energy": "O 78%, Ti 22%"}, {"frequency_cm-1": 398, "symmetry": "Au", "relative_intensity": 41, "raman_active": false, "kinetic_energy": "O 83%, Ti 16%", "motion": "stretches Ti–O"}, {"frequency_cm-1": 400, "symmetry": "Ag", "relative_intensity": null, "raman_active": true, "kinetic_energy": "O 90%", "motion": "stretches Ti–O"}, {"frequency_cm-1": 405, "symmetry": "Ag", "relative_intensity": null, "raman_active": true, "kinetic_energy": "O 88%", "motion": "stretches Ti–O"}, {"frequency_cm-1": 420, "symmetry": "Ag", "relative_intensity": null, "raman_active": true, "kinetic_energy": "O 99%", "motion": "stretches Ti–O"}, {"frequency_cm-1": 434, "symmetry": "Au", "relative_intensity": 27, "raman_active": false, "kinetic_energy": "O 94%"}, {"frequency_cm-1": 461, "symmetry": "Ag", "relative_intensity": null, "raman_active": true, "kinetic_energy": "O 91%"}, {"frequency_cm-1": 476, "symmetry": "Au", "relative_intensity": 3, "raman_active": false, "kinetic_energy": "O 90%"}, {"frequency_cm-1": 491, "symmetry": "Ag", "relative_intensity": null, "raman_active": true, "kinetic_energy": "O 84%, Ti 16%"}, {"frequency_cm-1": 513, "symmetry": "Ag", "relative_intensity": null, "raman_active": true, "kinetic_energy": "O 87%", "motion": "stretches Ti–O"}, {"frequency_cm-1": 513, "symmetry": "Au", "relative_intensity": 74, "raman_active": false, "kinetic_energy": "O 84%, Ti 15%", "motion": "stretches Ti–O"}, {"frequency_cm-1": 533, "symmetry": "Au", "relative_intensity": 43, "raman_active": false, "kinetic_energy": "O 76%, Ti 23%", "motion": "stretches Ti–O"}, {"frequency_cm-1": 557, "symmetry": "Ag", "relative_intensity": null, "raman_active": true, "kinetic_energy": "O 74%, Ti 26%", "motion": "stretches Ti–O"}, {"frequency_cm-1": 586, "symmetry": "Au", "relative_intensity": 12, "raman_active": false, "kinetic_energy": "O 86%", "motion": "stretches Ti–O"}, {"frequency_cm-1": 602, "symmetry": "Au", "relative_intensity": 25, "raman_active": false, "kinetic_energy": "O 63%, Ti 37%", "motion": "stretches Ti–O"}, {"frequency_cm-1": 615, "symmetry": "Ag", "relative_intensity": null, "raman_active": true, "kinetic_energy": "O 61%, Ti 39%", "motion": "stretches Ti–O"}, {"frequency_cm-1": 622, "symmetry": "Ag", "relative_intensity": null, "raman_active": true, "kinetic_energy": "O 76%, Ti 24%", "motion": "stretches Ti–O"}, {"frequency_cm-1": 644, "symmetry": "Ag", "relative_intensity": null, "raman_active": true, "kinetic_energy": "O 96%"}, {"frequency_cm-1": 676, "symmetry": "Au", "relative_intensity": 11, "raman_active": false, "kinetic_energy": "O 90%", "motion": "stretches Ti–O"}]}, "ground_state": {"method": "r²SCAN+U", "program": "dft", "energy_above_hull_meV_per_atom": 76, "magnetic_order": "antiferromagnetic"}, "notes_on_the_results": {"notes": ["The Born charges, as means over directions and each element's atoms, are 2.69 for Ca, 3.95 for Ti and −2.31 for O. A line's dipole needn't follow from the mean Born charges, since their principal values run from 1.93 to 3.77 for Ca, from 1.33 to 6.33 for Ti and from −3.81 to −0.99 for O.", "The remaining notes are on the crystal's structure and ground state.", "The crystal's relaxation began in space group C2/m with 13 atoms in the primitive cell, and didn't keep that symmetry.", "Against the structure on which the magnetic orders were first compared, the lowest one's relaxation shifts atoms by up to 0.07 Å."]}, "run_times": {"this_property": ["r²SCAN+U finite-difference Γ-point phonons with their ground state (13 atoms, 150 k-points, spin-polarised): 64 min on 16 vCPUs (AMD EPYC).", "r²SCAN+U single point with Berry-phase polarisation, 79 runs (13 atoms, 252 k-points, spin-polarised): 69 s to 2.7 min each on 16 vCPUs (AMD EPYC), summing to 2.4 h.", "HSE06 single point (13 atoms, 4×4×4 k-mesh, spin-polarised): 16 min on 16 vCPUs (AMD EPYC).", "HSE06 DFPT permittivity and Born charges with their ground state (13 atoms, 4×4×4 k-mesh, 4×4×4 k-mesh for the field's response in a reduced basis, 6×6×6 k-mesh for the sum of the electric susceptibility, 2×2×2 k-mesh for the exact exchange in that response, spin-polarised): 79 min on 32 vCPUs (AMD EPYC).", "Together these used 102 vCPU-hours."]}}